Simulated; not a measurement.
{"formula": "In0.25Sc0.75TaO4", "space_group": "P2/c", "property": "random alloy", "of": {"alloy": "In1-xScxTaO4", "x": 0.75}, "method": {"name": "r²SCAN on a special quasirandom cell of 120 atoms, at 0 K and without the entropy of mixing; the gap is HSE06's without spin–orbit coupling, self-consistent on one k-point, plus what a dense mesh adds in the end members, and with degenerate band edges averaged", "program": "Our DFT code, and icet 4.0 for the arrangement"}, "notes": ["The gap with spin–orbit coupling is HSE06's, less the 0.03 eV that the coupling takes from the end members' gaps in r²SCAN, in proportion.", "In our tests two codes' mixing energies differed by up to 1.3 meV per atom, which here would be 0.04 eV in the interaction parameter.", "The distances are means over each shared site's 6 nearest atoms.", "Coordinates of k are in the reciprocal axes of the conventional cell."], "caution": "Some of these results are doubtful; see the notes after them.", "structure": {"cell": {"a": 4.817, "b": 5.717, "c": 5.125, "beta": 91.39}, "sites": [[{"In": 0.25, "Sc": 0.75}, "2e", 0, 0.1774, 0.25], ["Ta", "2f", 0.5, 0.6768, 0.25], ["O", "4g", 0.237, 0.1169, 0.5957], ["O", "4g", 0.2832, 0.3941, 0.0643]], "relaxed_in": "r²SCAN", "starting_structure": "one between the relaxed InTaO4 and ScTaO4, both begun in the structure of InTaO4, which is a measured one from the Crystallography Open Database"}, "values": {"band_gap_eV": 5.65, "band_gap_with_spin_orbit_eV": 5.62, "gap_type": null, "bowing_at_this_x_eV": null, "end_members_gaps_in_this_structure_eV": {"InTaO4": 5.32, "ScTaO4": 5.84}, "mixing_energy_meV_per_atom": 2.0, "interaction_parameter_eV_per_shared_site": 0.065, "formation_energy_eV_per_atom": -3.267, "density_g_per_cm3": 7.23, "volume_Å3_per_atom": 11.76, "volume_above_vegards_law_percent": 0.0, "mean_nearest_neighbour_distances_Å": {"In–O": 2.16, "Sc–O": 2.12}}, "ground_state": {"method": "r²SCAN", "program": "our DFT code", "energy_above_hull_meV_per_atom": 2}, "repeats": [{"of": "a random alloy's supercell", "report": ["Where the record gives no value, any figure that this repeat has for it isn't a value either.", "VASP and our DFT code each calculated the alloy's cell and its end members' again in r²SCAN, with the atoms held. The cell had fewer k-points than for its values, whose error the two codes share.", "VASP's mixing energy is 0.1 meV per atom lower, and its forces on the cell differ by up to 0.10 eV/Å.", "On those k-points the cell's gap is 4.51 eV in VASP, and 4.52 in our DFT code. HSE06 wasn't repeated."], "run_times": {"this_calculation": ["Our DFT code, r²SCAN single point with band energies (120 atoms, 1 k-point, bands at 2 k-points): 19 s on 16 vCPUs (AMD EPYC).", "Our DFT code, r²SCAN single point with band energies, 2 runs (12 atoms, bands at 2 k-points): 18 s (300 k-points) and 19 s (256 k-points) on 4 vCPUs (AMD EPYC)."]}}], "notes_on_the_results": {"notes": ["The conduction bottom has only 50% of its weight near k = (0.13, 0, 0.45), unlike an end member's, so the gap counts as neither direct nor indirect. It may be narrower in a larger cell.", "The bowing has no value, since a band edge is unlike the end members'. Taken as they stand, the gaps would give 1.11 eV.", "That figure is of the gap from Γ to near k = (0.13, 0, 0.45), which is 5.46 eV in InTaO4 and 5.99 in ScTaO4.", "The structure is the supercell's average, in InTaO4's symmetry, and the atoms lie up to 0.05 Å from its sites. A learned potential took the relaxation's first steps, and DFT finished it.", "The formation energy is relative to hcp Sc (ferromagnetic in r²SCAN, unlike the real metal; the moments lower that metal by about 40 meV per Sc atom), tetragonal In, bcc Ta and O₂ molecules."], "on_the_method": {"known_error": "In our tests on 35 oxides of early transition metals to which it gave over 4 eV, HSE06's gap was always wider than the measured one, mostly an edge of absorption, by 1.0 eV on average."}}, "run_times": {"this_property": ["Our DFT code, r²SCAN single point, 3 runs (12 atoms): from 5 s (48 k-points) to 14 s (72 k-points, spin-polarised) on 4 vCPUs (Intel Xeon), summing to 30 s.", "Our DFT code, r²SCAN relaxation (12 atoms, 72 k-points, 6 steps): 8 s on 4 vCPUs (Intel Xeon).", "Our DFT code, r²SCAN single point with band energies (12 atoms, 72 k-points, bands at 149 k-points): 15 s on 16 vCPUs (Intel Xeon).", "Our DFT code, r²SCAN single point with band energies, 2 runs (12 atoms, 72 k-points): 6 s (bands at 20 k-points) and 7 s (bands at 21 k-points) on 4 vCPUs (Intel Xeon).", "Our DFT code, r²SCAN+SOC single point with band energies (12 atoms, 48 k-points, bands at 16 k-points): 6 s on 16 vCPUs (AMD EPYC).", "The learned potential PET-MAD, first guess at the structure, which DFT may not use (12 atoms): 13 s on 4 vCPUs (AMD EPYC).", "Our DFT code, r²SCAN single point, 5 runs (12 atoms): from 8 s (80 k-points) to 12 s (300 k-points) on 4 vCPUs (AMD EPYC), summing to 46 s.", "Our DFT code, r²SCAN relaxation, 3 runs (12 atoms): from 7 s (48 k-points, 2 steps) to 12 s (72 k-points, 6 steps) on 4 vCPUs (AMD EPYC), summing to 29 s.", "Our DFT code, r²SCAN relaxation (120 atoms, 2×2×2 k-mesh, 4 steps): 71 s on 16 vCPUs (AMD EPYC).", "Our DFT code, r²SCAN single point with band energies, 2 runs: 7 s (12 atoms, 72 k-points, bands at 147 k-points) and 39 s (120 atoms, 1 k-point, bands at 8 k-points) on 16 vCPUs (AMD EPYC).", "Our DFT code, r²SCAN single point with band energies, 4 runs (12 atoms): from 6 s (10 k-points, bands at 8 k-points) to 10 s (72 k-points, bands at 39 k-points) on 4 vCPUs (AMD EPYC), summing to 32 s.", "The learned potential PET-MAD, relaxations of the shaken end members, with the choice of their supercell (120 atoms): 55 s on 4 vCPUs (AMD EPYC).", "Our DFT code, HSE06 single point with band energies, 4 runs (12 atoms, bands at 8 k-points): from 11 s (40 k-points) to 18 s (10 k-points) on 16 vCPUs (AMD EPYC), summing to 57 s.", "icet and the learned potential PET-MAD, search for a special quasirandom structure, and its relaxation to start DFT from (120 atoms): 51 s on 4 vCPUs (AMD EPYC).", "Our DFT code, r²SCAN+SOC single point with band energies, 2 runs (12 atoms, 10 k-points, bands at 8 k-points): 12 s each on 4 vCPUs (AMD EPYC).", "Our DFT code, HSE06 single point with unfolded bands (120 atoms, 1 k-point, bands at 8 k-points): 54 min on 16 vCPUs (AMD EPYC).", "Together these used 16 vCPU-hours.", "Of these, the runs added for a random alloy's supercell (methods run: r²SCAN, a learned potential, HSE06, r²SCAN+SOC) used 16 vCPU-hours.", "A calculation may also rest on runs that weren't added for it.", "Its runs, timed or not, include those on its pure end members."]}}